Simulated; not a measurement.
{"formula": "Sc3TlB", "space_group": "Pm-3m", "property": "optical response and colour of a metal", "method": {"name": "r²SCAN", "program": "dft", "known_error": "In our tests on 21 metals, its reflectance near 633 nm missed the measured one by 4 percentage points in the median, but by 19 to 28 in copper, TiN and AuAl₂, and in an earlier test by 38 in VN."}, "notes": ["The spectrum is that of independent particles, without local fields or spin–orbit coupling. The free electrons' damping isn't calculated, but taken as 0.1 eV. The transitions between bands are smeared by 0.1 eV, and their lifetimes, which would smooth peaks and dips, are left out.", "A reflectance is a flat surface's at normal incidence, and the colour is that of its mirror reflection in daylight. They and ε are means over polarisations. The film is free-standing and has that mean ε, and the sunlight is AM1.5G. The sphere is far smaller than the wavelength, and a value for a range is a mean over photon energy. The dip is the lowest clear local minimum from 390 to 750 nm, and its place is only rough.", "The lowest plasmon is taken as the first energy at which ε₁ rises through zero with an ε₂ under 2, or under 5 if that zero is sharp. The strongest peak of energy loss can lie far higher."], "structure": {"cell": {"a": 4.674}, "sites": [["Sc", "3c", 0, 0.5, 0.5], ["Tl", "1a", 0, 0, 0], ["B", "1b", 0.5, 0.5, 0.5]], "relaxed_in": "r²SCAN", "starting_structure": "a calculated one from the Materials Project"}, "values": {"unscreened_plasma_energy_of_free_electrons_eV": 2.84, "lowest_plasmon_eV": 7.79, "interband_onset_eV": null, "reflectance_percent": {"450 nm": 38, "550 nm": 47, "633 nm": 39, "650 nm": 41}, "permittivity_at_633_nm": {"ε1": 5.1, "ε2": 12}, "dip_in_reflectance": {"wavelength_nm": 450, "reflectance_percent": 38}, "interband_ε2": {"0.5 eV": 25, "0.75 eV": 23, "1 eV": 19, "1.25 eV": 24, "1.5 eV": 20, "2 eV": 12, "3 eV": 15, "5 eV": 6.7}, "colour_CIELAB": {"L*": 73, "a*": -11, "b*": 4, "C*": 12}, "sunlight_absorbed_by_an_opaque_piece_percent": 52, "daylight_through_a_10_nm_film_percent": 28, "absorption_of_a_small_sphere_in_water_um2_per_um3": {"400 to 700 nm": 14, "700 to 1350 nm": 6.3}, "mean_interband_ε2_from_800_to_2500_nm": 22}, "ground_state": {"method": "r²SCAN", "program": "dft", "energy_above_hull_meV_per_atom": 70, "magnetic_order": "none"}, "notes_on_the_results": {"notes": ["The mean ε₁ first rises through zero at 0.62 eV, but with an ε₂ of 28 that is too damped to count as a plasmon. The lowest zero that is sharp, or has little loss, is the plasmon at 7.79 eV.", "Up to 8 eV, the mean ε₂ of the transitions between bands has local peaks of 20 at 2.4 eV, 18 at 3.1 eV, 15 at 4.0 eV and 3.9 at 6.9 eV. It is already over 1 at 0.3 eV, the lowest energy that is looked at, so no onset is given. A clear window, in which it stays under 1 just above the plasmon, is looked for only where the plasmon lies under 5 eV.", "Between 0.5 and 5 eV, a small sphere of it in water absorbs with its most prominent peak at 4.80 eV, where its cross-section for each volume is 90 μm² per μm³ and ε is −3.2 + 5.7i. The sphere's plasmon needs ε₁ near −3.5 and a small ε₂."]}, "run_times": {"this_property": ["r²SCAN single point with independent-particle optics (5 atoms, 9×9×9 k-mesh, 45 empty bands): 78 s on 4 vCPUs (AMD EPYC)."]}}